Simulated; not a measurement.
{"formula": "Cs3UBr2Cl6", "space_group": "C2/m", "property": "relaxed structure and formation energy", "method": {"name": "r²SCAN+U (U = 1 eV on uranium)", "program": "dft", "known_error": "On oxides and halides of Ce and uranium in our tests, it missed measured formation enthalpies by 0.04 eV per atom on average."}, "notes": ["A learned potential took the relaxation's first steps, and DFT finished it. No distortion of lower symmetry was looked for, except any that an order of spins or orbitals brings, so the crystal may be unstable against one.", "The values with spin–orbit coupling rest on a further run, with no atom moved and the spins started along c. All the others leave it out.", "The hull is built from a list of measured and predicted phases of these elements, in the same method. Most of those were relaxed by a learned potential and then loosely by DFT, which in a few left the potential's cell as it was.", "The energies of the metals with a U, and of O₂, F₂ and Cl₂, each have a shift that is fitted to measured formation enthalpies.", "A label such as Cs1 counts that element's sites, in the structure's order.", "The formation energy is relative to bcc Cs, uranium's fitted energy, solid Br₂ and Cl₂'s fitted energy.", "Our list of phases has no other structure of this formula, so none was compared.", "The moments on uranium are the spins alone, without the orbital moment, which opposes the spin and is usually as large or larger. The real moments on uranium, and their order, may be quite different, or they may vanish.", "Uranium has no stable isotope, so this crystal is radioactive.", "The formation energy isn't corrected for spin–orbit coupling.", "In our tests on UO₂, CeO₂ and CeF₃, the gap in r²SCAN+U was about 1 to 3 eV too narrow (against the measured gaps in Chen and Kaltsoyannis, J. Phys. Chem. C 126, 11426, 2022; Lukens et al., Chemical Science, 2023; and Itoh et al., Journal of Luminescence, 2009).", "With spin–orbit coupling a gap in r²SCAN+U is usually too narrow, so it needn't be nearer the real one than the gap without.", "r²SCAN+U can choose the wrong magnetic order, or give one to a crystal that really has none."], "caution": "Some of these results are doubtful; see the notes after them.", "structure": {"cell": {"a": 17.936, "b": 9.565, "c": 5.703, "beta": 89.16}, "sites": [["Cs", "2a", 0, 0, 0], ["Cs", "4f", 0.25, 0.25, 0.5], ["U", "2d", 0, 0.5, 0.5], ["Br", "4i", 0.1974, 0, 0.9747], ["Cl", "4i", 0.3863, 0, 0.2462], ["Cl", "8j", 0.0638, 0.3085, 0.2609]], "relaxed_in": "r²SCAN+U (U = 1 eV on uranium)", "before_relaxation": {"source": "a calculated one from the Alexandria database", "space_group": "C2/m", "cell": {"a": 18.212, "b": 9.73, "c": 5.799, "beta": 90.25}, "sites": [["Cs", "2a", 0, 0, 0], ["Cs", "4f", 0.25, 0.25, 0.5], ["U", "2d", 0, 0.5, 0.5], ["Br", "4i", 0.1939, 0, 0.9565], ["Cl", "4i", 0.3873, 0, 0.2466], ["Cl", "8j", 0.0615, 0.3118, 0.266]]}}, "values": {"formation_energy_eV_per_atom": -1.993, "energy_above_hull_meV_per_atom": 74, "band_gap_eV": 1.1, "gap_is_direct": false, "least_direct_gap_eV": 1.11, "density_g_per_cm3": 3.43, "volume_Å3_per_atom": 40.76, "magnetic_order": "ferromagnetic", "kind_of_order_is_decided_in_this_method": false, "net_moment_μB_per_formula_unit": 1.0, "band_gap_with_spin_orbit_eV": 0.8, "dimensions_of_bonding": 3, "is_polar": false, "nearest_neighbours_Å": {"U–Cl": 2.52, "Cs–Cl": 3.5, "Cs–Br": 3.54}, "neighbours": {"Cs1": "4 Cl at 3.50 Å and 2 Br at 3.54 Å", "Cs2": "4 Cl (2 at 3.67 and 2 at 3.70 Å) and 4 Br (2 at 3.72 and 2 at 3.96 Å) [CsCl₄Br₄ hexagonal bipyramid]", "U": "6 Cl (2 at 2.52 and 4 at 2.54 Å) [UCl₆ octahedron, angles 87 to 93°]", "Br": "5 Cs (1 at 3.54, 2 at 3.72 and 2 at 3.96 Å)", "Cl1": "1 U at 2.52 Å and 2 Cs at 3.70 Å", "Cl2": "1 U at 2.54 Å and 2 Cs at 3.50 and 3.67 Å"}, "lowest_mixture_of_other_formulas": [{"formula": "Cs2UCl6", "space_group": "P-3m1", "share_of_atoms": 0.75, "formation_energy_eV_per_atom": -2.285, "structure_is_from": "the Materials Project"}, {"formula": "CsBr3", "space_group": "Pnma", "share_of_atoms": 0.167, "formation_energy_eV_per_atom": -1.103, "structure_is_from": "the Materials Project"}, {"formula": "CsBr", "space_group": "Pm-3m", "share_of_atoms": 0.083, "formation_energy_eV_per_atom": -2.027, "structure_is_from": "the Materials Project"}], "energy_above_that_mixture_meV_per_atom": 74}, "notes_on_the_results": {"notes": ["The lowest orders that were compared lie within 1 meV per magnetic atom of each other, so in this method the crystal would order only below about 10 K, if at all, unless other pairs of spins couple more strongly.", "The magnetic order is undecided, since the lowest states are too close to rank with confidence.", "Occupations of the f shells' natural orbitals, out of 1 for each spin, with U = 1 eV on uranium: U, majority 1.00, 0.29, 0.25, 0.23, 0.08 × 2, 0.07 and minority 0.18, 0.16, 0.15, 0.07 × 3, 0.00. These 5f orbitals are found without spin–orbit coupling, which would mix them, so the real states are combinations of them.", "The electrons with a U may settle in several states, and this is the lowest that a search found in this cell.", "The band gap is indirect, from Γ to the zone-boundary point k = (1, 0, 0). Both edges of the gap belong to the majority spin. The least direct gap within one spin lies at the zone-boundary point k = (1, 0, 0.5). Here k is in the reciprocal axes of the conventional cell."]}, "run_times": {"relaxation_and_ground_state": ["The learned potential PET-OMat, first guess at the structure, which DFT may not use (12 atoms): 8 s on 4 vCPUs (AMD EPYC).", "r²SCAN+U single point, 12 runs: from 20 s (12 atoms, 12 k-points, light settings) to 76 s (12 atoms, 24 k-points, spin-polarised) on 4 vCPUs (Intel Xeon), summing to 9.8 min.", "r²SCAN+U single point, 2 runs (24 atoms, spin-polarised, light settings): 27 s (6 k-points) and 27 s (8 k-points) on 16 vCPUs (Intel Xeon).", "r²SCAN+U search for the lowest filling of the orbitals, 2 runs (12 atoms, 9 k-points, spin-polarised, light settings): 37 s to 2.9 min each on 4 vCPUs (Intel Xeon).", "r²SCAN+U relaxation, 3 runs (spin-polarised): from 81 s (12 atoms, 96 k-points, 2 steps) to 3.0 min (12 atoms, 24 k-points, 11 steps) on 16 vCPUs (Intel Xeon), summing to 7.0 min.", "r²SCAN+U single point with band energies, 2 runs (12 atoms, 96 k-points, spin-polarised): 70 s (bands at 65 k-points) and 79 s (bands at 48 k-points) on 16 vCPUs (Intel Xeon).", "r²SCAN+U single point with band energies (12 atoms, 12 k-points, bands at 12 k-points, spin-polarised): 78 s on 4 vCPUs (Intel Xeon).", "r²SCAN+U+SOC single point with band energies, 2 runs (12 atoms, 12 k-points): 70 s (bands at 12 k-points) and 7.9 min (with a search for the band edges over many further k-points) on 16 vCPUs (Intel Xeon).", "Together these used 6.2 vCPU-hours."]}}